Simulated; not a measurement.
{"material": "La2Zn5Sn", "space_group": "Cmcm (63)", "method": "Plane-wave PAW DFT in our DFT code, on a perfect, fully ordered crystal, which may really be disordered, or stable only at another pressure or temperature. The main method, r²SCAN, relaxed it at 0 K within its space group, and searched its primitive cell for a lower electronic or magnetic state. Its Fermi surface is in r²SCAN, PBEsol, LAK (the meta-GGA of Lebeda, Aschebrock and Kümmel), HSE06 and r²SCAN with spin–orbit coupling, all from that structure and any moments, with no further search. Spin–orbit coupling is left out unless it's named. The interpolated bands were cut into sheets at a row of energies, for a thermal mean at 295 K, and Chambers's formula was summed over the electrons' semiclassical orbits on them, without magnetic breakdown. Except in any section on phonons, the scattering isn't calculated. Every state is assumed to have either the same mean free path λ or the same relaxation time, whose size then cancels from the weak-field Hall coefficient. In r²SCAN with spin–orbit coupling the sheets are the program's coarser ones, since the run with the usual ones failed. The Hall tensors for assumed scattering in r²SCAN with spin–orbit coupling, at 295 K, and any bands' parts of them, come instead from further runs, in which our own code summed the weak-field limit of Chambers's formula over the sheets' triangles, with no orbits. Those sheets were cut at the usual accuracy.", "definitions": "The Hall tensor R is that of E = (R B) × J, and is negative for electrons. Its mean is a third of its trace. The Hall density is 1/|eR|, from that mean, and counts the carriers only for a single round pocket. ρλ is the resistivity times an equal path, and its mean is that of the mean conductivity. The Hall mobility is the size of the mean R over the mean resistivity, so in an anisotropic metal it mixes directions. It's left out where the anisotropy is extreme, or puts it above the mobility for every choice of axes. The ballistic conductance is per area of the named plane. x lies along a, y in the plane of a and b, and z at right angles to both.", "tests": "Our tests, as shares of a Hall tensor's largest component (or of 0.5e-10 m³/C, if that is more), for assumed scattering: in the main method, finer meshes and sheets moved about 4,000 metals' tensors at 0 K by a median 0.3%, about one in 100 by over 10%, and the worst by 56%. Our own sum over the triangles stands in for the orbits where the usual sheets failed, where ρλ differs over tenfold between directions, or where the tensors at 0 and 295 K lie very far apart. In PBEsol, VASP with BoltzTraP2 repeated 131 cells of up to 8 atoms within a median 2.5% for equal paths and 5% for equal times, though a tenth were over about 20% off, and the worst 73%. The finer settings moved the mean transverse magnetoresistance at 100 T nm by a median 0.3% of itself and up to 20%, where it's over 0.001%. HSE06's k-mesh is twice as coarse as the others', and neither it nor the phonons' meshes were tested.", "lab_check": "Our Hall coefficients missed their lab check, which was fixed beforehand for equal paths. In 15 nonmagnetic compounds at room temperature, two of them silicides and none an aluminide, the main method's differed from the measured ones by a median 59%, with one sign wrong, and 5 of 14 elements' signs were wrong too. For equal times the compounds' differed by 57%, with no sign wrong. With the phonons' own scattering they differed by 39%, with no sign wrong, in the 14 that gave a value. Most of the measurements are of films or were read off figures, and three doubtful ones were left out. Other studies of three of our worst misses, which we looked for only afterwards, differ from those used by up to tenfold and lie nearer to ours, so these figures may overstate our errors up to twofold.", "doubts": ["Some of these results are doubtful; see the notes after them."], "with_the_phonons'_scattering": "Its phonons weren't calculated, so its stability is unchecked too.", "Hall_coefficient_at_295_K_for_assumed_scattering_1e-10_m3_C": {"r²SCAN": {"equal_mean_free_paths": {"field along a": -3.71, "field along b": 3.19, "field along c": -0.181, "mean": -0.235}, "equal_relaxation_times": {"field along a": -5.85, "field along b": 1.7, "field along c": 7.7, "mean": 1.18}}, "PBEsol": {"equal_mean_free_paths": {"field along a": -3.82, "field along b": 0.753, "field along c": -1.2, "mean": -1.42}, "equal_relaxation_times": {"field along a": -3.18, "field along b": -0.245, "field along c": 6.59, "mean": 1.05}}, "LAK": {"equal_mean_free_paths": {"field along a": -2.14, "field along b": 2.38, "field along c": 0.885, "mean": 0.375}, "equal_relaxation_times": {"field along a": -5.01, "field along b": 2.42, "field along c": 8.44, "mean": 1.95}}, "HSE06": {"equal_mean_free_paths": {"field along a": -3.79, "field along b": 2.73, "field along c": 1.32, "mean": 0.09}, "equal_relaxation_times": {"field along a": -5.29, "field along b": 2.27, "field along c": 8.62, "mean": 1.87}}, "r²SCAN with spin–orbit coupling": {"equal_mean_free_paths": {"field along a": -4.18, "field along b": 3.2, "field along c": 0.314, "mean": -0.222}, "equal_relaxation_times": {"field along a": -5.99, "field along b": 1.26, "field along c": 7.63, "mean": 0.97}}}, "its_mean_for_equal_paths": {"sign": "The methods disagree on its sign.", "range_across_methods_1e-10_m3_C": 1.79, "as_percent_of_their_mean_size": 380.0, "equal_times_give_the_opposite_sign_in": ["r²SCAN", "PBEsol", "r²SCAN with spin–orbit coupling"]}, "from_that_mean": {"LAK": {"sign": "as of holes", "Hall_density_1e22_per_cm3": 16.7, "Hall_density_per_atom": 3.6, "Hall_mobility_for_each_nm_of_path_cm2_V_s": 0.135}}, "by_band_in_r²SCAN_for_equal_paths": {"about": "The bands near the Fermi level, upwards in energy, but for those with next to no part. Two that a screw axis sticks together on a face of the zone count as one.", "bands": [{"percent_of_the_conductivity": 0.0, "part_of_the_mean_Hall_coefficient_1e-10_m3_C": 0.014}, {"percent_of_the_conductivity": 50.9, "part_of_the_mean_Hall_coefficient_1e-10_m3_C": 3.05}, {"percent_of_the_conductivity": 49.1, "part_of_the_mean_Hall_coefficient_1e-10_m3_C": -3.3}]}, "magnetoresistance": {"about": "The rise of the resistivity in a field, in % and to no finer than 0.001, for equal paths. It depends only on the field times the path. A mean is over fields and currents along x, y and z. These values have no lab check.", "transverse_mean": {"r²SCAN": {"100 T nm": 3.1, "1000 T nm": 74.0}, "PBEsol": {"100 T nm": 3.5, "1000 T nm": 78.0}, "LAK": {"100 T nm": 3.0, "1000 T nm": 72.0}, "HSE06": {"100 T nm": 3.0, "1000 T nm": 73.0}, "r²SCAN with spin–orbit coupling": {"100 T nm": 3.7, "1000 T nm": 84.0}}, "longitudinal_mean": {"r²SCAN": {"100 T nm": 1.6, "1000 T nm": 32.0}, "PBEsol": {"100 T nm": 1.8, "1000 T nm": 30.0}, "LAK": {"100 T nm": 1.6, "1000 T nm": 31.0}, "HSE06": {"100 T nm": 1.6, "1000 T nm": 30.0}, "r²SCAN with spin–orbit coupling": {"100 T nm": 1.5, "1000 T nm": 30.0}}, "in_r²SCAN_at_100_T_nm": {"field along x": {"current along x": 0.59, "current along y": 4.4, "current along z": 2.4}, "field along y": {"current along x": 1.8, "current along y": 2.6, "current along z": 4.2}, "field along z": {"current along x": 1.1, "current along y": 4.5, "current along z": 1.7}}}, "Fermi_surface": {"r²SCAN": {"rho_lambda_1e-16_ohm_m2": {"along a": 18.1, "along b": 45.9, "along c": 29.8, "mean": 27.1}, "mean_speed_1e5_m_s": 4.16, "ballistic_conductance_1e15_S_m2": {"(001)": 0.258, "(100)": 0.355, "(010)": 0.2, "(110)": 0.348, "(101)": 0.34, "(011)": 0.249, "(111)": 0.334}}, "PBEsol": {"rho_lambda_1e-16_ohm_m2": {"along a": 20.0, "along b": 37.3, "along c": 27.8, "mean": 26.6}, "mean_speed_1e5_m_s": 3.8, "ballistic_conductance_1e15_S_m2": {"(001)": 0.273, "(100)": 0.337, "(010)": 0.228, "(110)": 0.332, "(101)": 0.325, "(011)": 0.267, "(111)": 0.321}}, "LAK": {"rho_lambda_1e-16_ohm_m2": {"along a": 18.5, "along b": 50.6, "along c": 29.1, "mean": 27.7}, "mean_speed_1e5_m_s": 4.29, "ballistic_conductance_1e15_S_m2": {"(001)": 0.261, "(100)": 0.349, "(010)": 0.188, "(110)": 0.341, "(101)": 0.334, "(011)": 0.248, "(111)": 0.327}}, "HSE06": {"rho_lambda_1e-16_ohm_m2": {"along a": 18.9, "along b": 51.0, "along c": 27.6, "mean": 27.6}, "mean_speed_1e5_m_s": 4.84, "ballistic_conductance_1e15_S_m2": {"(001)": 0.27, "(100)": 0.346, "(010)": 0.189, "(110)": 0.338, "(101)": 0.332, "(011)": 0.256, "(111)": 0.325}}, "r²SCAN with spin–orbit coupling": {"rho_lambda_1e-16_ohm_m2": {"along a": 17.9, "along b": 48.2, "along c": 30.9, "mean": 27.6}, "mean_speed_1e5_m_s": 4.12, "ballistic_conductance_1e15_S_m2": {"(001)": 0.249, "(100)": 0.355, "(010)": 0.193, "(110)": 0.348, "(101)": 0.339, "(011)": 0.241, "(111)": 0.332}}}, "at_0_K": {"Hall_coefficient_1e-10_m3_C": {"r²SCAN": {"equal_mean_free_paths": {"field along a": -3.58, "field along b": 6.19, "field along c": -3.97, "mean": -0.455}, "equal_relaxation_times": {"field along a": -7.07, "field along b": 3.16, "field along c": 7.77, "mean": 1.29}}}, "largest_change_of_a_component_with_finer_meshes_and_sheets_in_r²SCAN": {"equal_mean_free_paths": {"1e-10_m3_C": 0.25, "percent_of_the_largest_component": 4.1}, "equal_relaxation_times": {"1e-10_m3_C": 0.041, "percent_of_the_largest_component": 0.5}}}, "copper_calculated_likewise": {"Hall_coefficient_at_295_K_1e-10_m3_C": {"with_the_phonons'_scattering": {"r²SCAN": -0.399, "PBEsol": -0.389, "RPBE": -0.477}, "equal_mean_free_paths": {"r²SCAN": -0.357, "PBEsol": -0.358, "LAK": -0.35, "HSE06": -0.375}, "equal_relaxation_times": {"r²SCAN": -0.452, "PBEsol": -0.453, "LAK": -0.444, "HSE06": -0.472}}, "transverse_magnetoresistance_at_100_T_nm_percent": {"r²SCAN": 0.027, "PBEsol": 0.027, "LAK": 0.027, "HSE06": 0.028}}, "structure_in_r²SCAN": {"conventional_cell": {"lengths_A": [4.5413, 16.7216, 9.1012], "angles_deg": [90.0, 90.0, 90.0]}, "primitive_vectors_A": [[2.2707, -8.3608, 0.0], [2.2707, 8.3608, 0.0], [0.0, 0.0, 9.1012]], "fractional_sites": [["La", 0.0, 0.0, 0.0], ["La", 0.0, 0.0, 0.5], ["La", 0.7922, 0.2078, 0.25], ["La", 0.2078, 0.7922, 0.75], ["Zn", 0.603, 0.397, 0.25], ["Zn", 0.397, 0.603, 0.75], ["Zn", 0.8152, 0.1848, 0.6094], ["Zn", 0.1848, 0.8152, 0.1094], ["Zn", 0.8152, 0.1848, 0.8906], ["Zn", 0.1848, 0.8152, 0.3906], ["Zn", 0.6568, 0.3432, 0.5128], ["Zn", 0.3432, 0.6568, 0.0128], ["Zn", 0.6568, 0.3432, 0.9872], ["Zn", 0.3432, 0.6568, 0.4872], ["Sn", 0.4427, 0.5573, 0.25], ["Sn", 0.5573, 0.4427, 0.75]]}, "notes_on_the_results": {"doubts": ["In HSE06 the program warned of a possible lower state, with a gap or unpaired spins, though true metals can get that warning too. None was searched for.", "The mean Hall coefficient's sign depends on the scattering: r²SCAN's for equal paths is the opposite of that for equal times, and so may be wrong.", "In r²SCAN its bands' parts of the mean Hall coefficient for equal paths nearly cancel, so unequal scattering could change even its sign.", "In r²SCAN its ρλ differs 2.5-fold between directions, so a polycrystal's Hall coefficient can lie far from this mean."]}, "run_times": ["r²SCAN relaxation of the crystal, with a search for lower electronic states, in our DFT code (16 atoms): 829 s on 32 vCPUs (AMD EPYC 9755).", "r²SCAN Fermi sheets at 295 K, with their orbits in a magnetic field, in our DFT code (16 atoms): 874 s on 16 vCPUs (Intel Xeon).", "r²SCAN Fermi sheets at 0 K, with their orbits in a magnetic field, in our DFT code, 2 runs (16 atoms): 134 to 562 s each on 16 vCPUs (AMD EPYC, Intel Xeon).", "PBEsol Fermi sheets at 295 K, with their orbits in a magnetic field, in our DFT code (16 atoms): 586 s on 16 vCPUs (Intel Xeon).", "LAK Fermi sheets at 295 K, with their orbits in a magnetic field, in our DFT code (16 atoms): 537 s on 16 vCPUs (AMD EPYC).", "HSE06 Fermi sheets at 295 K, with their orbits in a magnetic field, in our DFT code (16 atoms): 1,882 s on 16 vCPUs (Intel Xeon).", "r²SCAN with spin–orbit coupling Fermi sheets at 295 K, with their orbits in a magnetic field, in our DFT code, in which at least one calculation stopped for want of memory: 1,044 s on 16 vCPUs (AMD EPYC).", "r²SCAN with spin–orbit coupling Fermi sheets at 295 K, with their orbits in a magnetic field, in our DFT code (16 atoms): 585 s on 16 vCPUs (Intel Xeon).", "r²SCAN with spin–orbit coupling Fermi sheets at 295 K, for the sum over their triangles, in our DFT code, in which at least one calculation stopped for want of memory: 637 s on 16 vCPUs (Intel Xeon).", "r²SCAN with spin–orbit coupling Fermi sheets at 295 K, for the sum over their triangles, in our DFT code (16 atoms): 3,027 s on 32 vCPUs (Intel Xeon)."]}